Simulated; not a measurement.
{"formula": "Mn3O2F6", "space_group": "P-1", "property": "magnetic moments under pressure", "method": {"name": "r²SCAN+U (U = 1.7 eV on Mn), from cells of slightly less and more volume with the shape and atoms relaxed, at 0 K", "program": "dft", "known_error": "In our tests of r²SCAN on three strongly magnetic metals, the net moment's fall with pressure was within 12% of the measured one in two of them, but three times too small in YFe₂, and in 29 crystals whose d ln m/d ln V was 1 or more, another meta-GGA found no magnetic order in half, and typically differed by a factor of two in the rest."}, "notes": ["The remaining notes are on the crystal's structure and ground state.", "r²SCAN+U can choose the wrong magnetic order, or give one to a crystal that really has none."], "caution": "The crystal's structure or ground state is in some doubt; see the notes after the results.", "values": {"log_moment_slope_with_log_volume": 0.12, "hydrostatic_bulk_modulus_GPa": 79.4}, "structure": {"cell": {"a": 4.717, "b": 5.41, "c": 9.826, "alpha": 94.87, "beta": 91.21, "gamma": 91.18}, "sites": [["Mn", "1a", 0, 0, 0], ["Mn", "1f", 0.5, 0, 0.5], ["Mn", "2i", 0.0236, 0.2482, 0.7451], ["Mn", "2i", 0.474, 0.2318, 0.2443], ["O", "2i", 0.1754, 0.0239, 0.1762], ["O", "2i", 0.3429, 0.0216, 0.6763], ["F", "2i", 0.1548, 0.7942, 0.421], ["F", "2i", 0.1776, 0.2864, 0.9223], ["F", "2i", 0.2343, 0.5354, 0.6903], ["F", "2i", 0.2789, 0.5052, 0.1883], ["F", "2i", 0.3143, 0.2802, 0.4161], ["F", "2i", 0.3411, 0.8088, 0.9167]], "relaxed_in": "r²SCAN+U (U = 1.7 eV on Mn)", "starting_structure": "a calculated one from the Materials Project"}, "ground_state": {"method": "r²SCAN+U", "program": "dft", "energy_above_hull_meV_per_atom": 64, "magnetic_order": "ferromagnetic", "kind_of_order_is_decided_in_this_method": false}, "notes_on_the_results": {"notes": ["With 2% less and more volume (steps of 0.02 in ln V), and the shape and atoms relaxed, in the same magnetic order, the pressure changes by +1.64 and −1.54 GPa, which is a bulk modulus of 79.4 GPa. Each 1% of volume changes a by 0.25%, b by 0.40% and c by 0.33%, and the angles too.", "The integral of the spin density's size, which is 1.06 μB per atom, changes by −0.24% when squeezed and by +0.25% when stretched, so d ln m/d ln V is 0.12. The net moment doesn't change.", "The remaining notes are on the crystal's structure and ground state.", "The magnetic order is undecided, since the lowest states are too close to rank with confidence.", "The crystal comes out as a metal with its U, which suits insulators: a U favours moments, and an order of charges or orbitals that would open a gap can be missed."]}, "run_times": {"this_property": ["r²SCAN+U relaxation in a fixed cell, 11 runs (22 atoms, 384 k-points, spin-polarised): from 45 s (1 step) to 7.0 min (9 steps) on 16 vCPUs, summing to 44 min."]}}